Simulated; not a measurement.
{"formula": "Cu3Au", "space_group": "Pm-3m", "property": "sound speeds, the Debye temperature, and rough estimates of the thermal conductivity", "method": {"name": "Christoffel's equation for sound, starting from the crystal as relaxed in revPBE+D3", "program": "dft", "run_in": "revPBE+D3", "by_quantity": ["Debye temperature, longitudinal speed of sound, transverse speed of sound: revPBE+D3, from the elastic constants"], "in_general": "The elastic constants, from strained cells in the ground state's own method, give the speeds and the Debye temperature. Cahill's model gives the conductivity of a glass, and Slack's formula a rough one for the crystal, with no scattering calculated and the anharmonicity guessed from Poisson's ratio. In our test on 51 measured crystals, with r²SCAN's elastic constants, Slack's was typically off by a factor of 2.6, either way. The ground state's own program gives the stresses. Our own scripts fit the elastic constants to them, and apply the published formulas."}, "values": {"longitudinal_sound_speed_of_a_polycrystal_in_km/s": 4.55, "shear_sound_speed_of_a_polycrystal_in_km/s": 2.26, "Debye_mean_of_the_sound_speeds_in_km/s": 2.5, "highest_sound_speed_in_any_direction_in_km/s": 4.88, "lowest_sound_speed_in_any_direction_in_km/s": 1.7, "acoustic_impedance_of_a_polycrystal_in_MRayl": 58.3, "Debye_temperature_from_the_elastic_constants_in_K": 321, "least_lattice_thermal_conductivity_at_300_K_by_Cahill's_model_in_W/(m_K)": 0.85, "lattice_thermal_conductivity_at_300_K_by_Slack's_formula_in_W/(m_K)": null}, "structure": {"cell": {"a": 3.689}, "sites": [["Cu", "3c", 0, 0.5, 0.5], ["Au", "1a", 0, 0, 0]], "relaxed_in": "revPBE+D3", "starting_structure": "a measured one from the Crystallography Open Database"}, "notes_on_the_results": {"notes": ["Sound, from the elastic constants by the DFT code's revPBE+D3: in a polycrystal 4.55 km/s lengthwise and 2.26 in shear, from a bulk modulus of 178 GPa, a shear modulus of 65.5 GPa and a density of 12.82 g/cm³. Its acoustic impedance is 58.3 MRayl.", "The three waves' speeds in km/s are 4.21, 2.73 and 2.73 along a. Over all directions they range from 1.70 to 4.88.", "Debye temperature: 321 K, from a mean speed of 2.50 km/s, which is over the single crystal's directions and weights the slowest waves most.", "Cahill's model gives 0.85 W/(m K) at 300 K for the conductivity that its lattice would have as a glass, which is roughly the least that it could have.", "In revPBE+D3 it is a metal, whose electrons carry and scatter heat, so Slack's estimate is left out."]}, "run_times": {"this_calculation": ["revPBE+D3 relaxation in a fixed cell for the elastic constants, 2 runs (4 atoms, 20×20×20 k-mesh, 1 step): 8 to 10 s each on 16 vCPUs (AMD EPYC)."]}}